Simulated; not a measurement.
{"title": "Dissociative adsorption, on bare cubic TaN(100), distorted: RuO₄ dissociates at its bond to O", "sort": "dissociative adsorption", "process": "Steps of this sort occur in chemical vapour and atomic layer deposition. These molecules and this surface are one of many combinations that were calculated for comparison, and need not be a working process.", "equation": "RuO₄ → RuO₃* + O*", "notation": "A star marks what is bound to the surface.", "surface": "bare cubic TaN(100), distorted", "molecules": ["RuO₄, ruthenium tetroxide"], "series": [{"series": "on several surfaces: RuO₄ dissociates at its bond to O", "what_changes": "the surface", "here": "bare cubic TaN(100), distorted"}], "method": {"slab": "The slab was cut from the bulk crystal, with 3 atomic layers. The lowest is held at the bulk's places. The best arrangements from annealing with the learned potential PET-MAD-S were at most 0.01 eV lower in DFT. The cell has r²SCAN+rVV10's own lattice constants. Real cubic TaN has vacancies. This perfect, thin slab distorts, which lifts one top N in four and lowers the energy by about 0.17 eV for each top Ta. That pattern is this cell's, not a measured one, and an adsorbate can change it. For this record DFT relaxed all but the 32 held atoms of the slab's 96 (Ta₄₈N₄₈), in a periodic cell of 12.41 by 12.41 Å at 90° (1.54 nm²) that is 22.5 Å high.", "dft": "Plane-wave PAW DFT in our DFT code, with a cutoff of 540 eV (around which the plane waves fade out), a 3×3 mesh of k-points centred on Γ, Gaussian smearing of 0.2 eV and a dipole correction. Each gas is one molecule in a box, at the same cutoff. Structures were converged on r²SCAN+rVV10's own forces, to 0.03 eV/Å unless a doubt says otherwise, by our optimiser, in which a learned potential only chooses the next point. Each energy is then a single point with a search for lower electronic states, magnetic ones included. The values in rev-vdW-DF2 and RPBE are such single points on r²SCAN+rVV10's structures, and not those methods' own minima or saddles. RPBE has no dispersion term, so can put a state that dispersion binds, as it does a large adsorbed molecule, far too high.", "search": "Paths were searched with the potential PET-MAD (PET-MAD-S 1.6, learned from r²SCAN without spin), with D3(BJ) added. From 18 choices of reacting atoms it relaxed 227 poses with the bonds half made, tried to climb from 37 of them to saddles, and drove the bonds from 20 other starts, and found 25 paths, repeats included. The choices were of these sorts: with the molecule's Ru brought to an N atom bonded to five Ta, and its O to a Ta atom bonded to five N; over one Ta atom; with the molecule's Ru brought to a Ta atom bonded to five N, and its O to a Ta atom bonded to five N; with only the ligand brought to a Ta atom bonded to five N. A second learned potential made 175 further searches for saddles and relaxed 200 poses of the adsorbed gas. 2 of the lowest paths were then tried in DFT. The record gives one that runs downhill from the gas if there is one, and otherwise the lowest, preferring those without side reactions. A lower path, or another reaction altogether, may exist. Any barrier between the gas and the path's start wasn't searched for in DFT.", "warnings": "The optimiser's points go through the program's interface for dynamics, which can warn of a trajectory's energy whenever the search jumps to an unrelated structure. A real change of electronic state at a given structure shows against its single point, and is then listed as a doubt."}, "known_errors": ["This sort of step missed our check against measurements. Against 10 barriers from the gas to the dissociation of H₂, CH₄ and NH₃ on elemental metals, derived from experiments, r²SCAN+rVV10 was off by 0.34 eV on average (55% of their mean size), and too low in 9. Of 24 differences over 0.3 eV between those cases, r²SCAN+rVV10 had the right sign in 24, and was off by 0.26 eV (35%) on average. Most of the references are for a rigid face, where ours relaxes. That of H₂ on Ru is on the way in from the gas, where ours is a later saddle. No precursor was checked.", "In 97 random steps of this kind, searched with one potential, a second search with twice the tries found a path more than 0.1 eV lower, or one with no barrier, in 16, where barriers averaged 0.9 eV. Three slower ones hadn't ended, and neither search can find a mechanism that wasn't among its routes.", "On our structures, mostly of non-metals, VASP's single points repeated 133 of r²SCAN+rVV10's barriers to 0.008 eV on average (1% of their mean size), and 159 reaction energies to 0.012 eV (1%). A finer k-mesh moved such values by under 0.01 eV on average (under 1%), and by 0.17 eV at most.", "This face's energies depend on the slab's thickness. Molecules and reactions weren't tested so. ", "Energies are electronic ones, extrapolated to no smearing, with no zero-point, thermal or entropy terms and no spin–orbit coupling. They hold for this slab and coverage, and the slab's size wasn't varied for this case."], "doubts": ["Some of these results are doubtful; see the notes after them."], "reacting_bonds": {"site_and_mechanism": "with the molecule's Ru brought to an N atom bonded to five Ta, and its O to a Ta atom bonded to five N", "bonds_to_break": ["Ru97–O98"], "pairs_that_the_search_drew_together": ["Ru97–N89", "O98–Ta74"]}, "outcome": "No saddle was found, and the barrier is unknown. The atoms were dragged into the product's bonding, and fell out of it when they were let go.", "values": [{"quantity": "barrier", "definition": "No saddle was found, in r²SCAN+rVV10. The other methods didn't test that.", "eV": null}], "notes": ["In rev-vdW-DF2 the atoms' moments differ much from r²SCAN+rVV10's in the surface before the step.", "In RPBE the atoms' moments differ much from r²SCAN+rVV10's in the surface before the step."], "states": {"about": "All of these are r²SCAN+rVV10's, unless a key names another method. An atom's number is its place in the cell, and a bonded neighbour is any atom within about 1.3 times the sum of the covalent radii, which at a saddle can be a mere contact. Energies count from the surface before the step, with any arriving gas far away. Atoms' moments are Hirshfeld's. Where a molecule has no bound empty level, its LUMO is a state of its box. A d band's centre is taken from 10 eV below the Fermi level to 5 eV above. The dipole is the whole cell's, and is positive where its positive end is on top.", "in_order": [{"state": "the surface before the step", "is": "a minimum", "bonded_neighbours_Å": {"Ta74": "N58 2.12, N90 2.15, N89 2.19, N86 2.20, N85 2.38", "N89": "Ta73 2.19, Ta74 2.19, Ta78 2.21, Ta77 2.21, Ta46 2.36"}, "bader_charges_e": {"Ta74": 1.82, "N89": -1.76}, "moments_muB": {"cell": 0.12, "Ta74": -0.01, "N89": 0.0}, "work_function_eV": 3.34, "d_band_centres_from_the_fermi_level_eV": {"Ta74": -0.02}, "dipole_e_Å": 0.33}, {"state": "the arriving gas", "is": "a molecule of RuO₄", "lengths_Å": {"Ru97–O98": 1.68}, "bonded_neighbours_Å": {"Ru97": "O101 1.68, O98 1.68, O100 1.68, O99 1.68", "O98": "Ru97 1.68"}, "bader_charges_e": {"Ru97": 2.42, "O98": -0.61}, "homo_lumo_gap_eV": {"r²SCAN+rVV10": 3.5}}, {"state": "the path's start", "is": "a minimum", "energy_eV": -12.02, "lengths_Å": {"Ru97–O98": 2.13, "Ru97–N89": 2.28, "O98–Ta74": 1.79}, "other_bonds_since_the_reactants": "Ta73–O101, Ta77–O99 and Ta78–O100 formed, and Ru97–O99, Ru97–O100 and Ru97–O101 lengthened by over a fifth, and N57–Ta73, N58–Ta74, N61–Ta77 and N62–Ta78 parted"}, {"state": "the path's end", "is": "no minimum, but the point to which the atoms were dragged", "energy_eV": -11.79, "lengths_Å": {"Ru97–O98": 2.49, "Ru97–N89": 2.28, "O98–Ta74": 1.76}, "other_bonds_since_the_reactants": "Ta73–O101, Ta77–O99 and Ta78–O100 formed, and Ru97–O99, Ru97–O100 and Ru97–O101 lengthened by over a fifth, and N57–Ta73, N58–Ta74, N61–Ta77 and N62–Ta78 parted"}]}, "structures": {"about": "Positions in Å of the reacting groups and the atoms that hold them, with the vacuum along +z. The slab is periodic in its plane, so two bonded atoms may be printed a cell apart. The minima and saddles are r²SCAN+rVV10's.", "the path's start": "Ta46 12.59 6.21 8.06; N58 10.87 7.62 8.14; Ta73 10.87 4.66 10.75; Ta74 10.87 7.73 10.74; Ta77 13.93 4.67 10.76; Ta78 13.94 7.73 10.77; N85 9.29 6.20 10.39; N86 9.36 9.28 10.34; N89 12.40 6.20 10.19; N90 12.43 9.27 10.40; Ru97 12.46 6.19 12.48; O98 10.95 7.68 12.54; O99 13.95 4.70 12.56; O100 13.95 7.68 12.57; O101 10.95 4.71 12.54"}, "notes_on_the_results": {"doubts": ["Off the path, the search met a minimum at -12.12 eV in r²SCAN+rVV10, in which bonds have already changed (Ta73–O101, Ta77–O100 and Ta78–O99 formed, and Ru97–O98, Ru97–O99, Ru97–O100 and Ru97–O101 lengthened by over a fifth). So there may be an easier way, and no value counts from it.", "The path's start is a minimum at -12.02 eV in r²SCAN+rVV10, in which Ru97–O98 lengthened by over a fifth already. No saddle was located for that, and the path covers only the way on from there.", "By the path's start, Ta73–O101, Ta77–O99 and Ta78–O100 formed, and Ru97–O99, Ru97–O100 and Ru97–O101 lengthened by over a fifth too. The equation doesn't show that, and the energies include it.", "The program warned of the electronic state or energy of the path's start (unconfirmed state)."]}, "run_times": ["search for the step's paths with the learned potential PET-MAD and D3(BJ) (101 atoms): 1,960 s on 16 vCPUs (AMD EPYC).", "first guesses at the step's saddles with the learned potential PET-MAD and D3(BJ) (101 atoms): 215 s on 16 vCPUs (AMD EPYC).", "searches for saddles and their ends with a learned potential, and not DFT, 3 runs (101 atoms): 28 to 63 s each on one shared H100.", "turning groups about their bonds, with no energies: 2 s on 4 vCPUs (AMD EPYC).", "relaxations with a learned potential, and not DFT, 2 runs (101 atoms): 26 to 54 s each on one shared H100.", "checks of the proposed structures with the learned potential PET-MAD and D3(BJ), 2 runs (101 atoms): 23 to 201 s each on 8 vCPUs (AMD EPYC, Intel Xeon).", "r²SCAN+rVV10 relaxation in our DFT code, with the learned potential PET-MAD choosing the steps (96 atoms): 504 s on 16 vCPUs (AMD EPYC).", "a run of our DFT code that needed more memory (96 atoms): 13,408 s on 16 vCPUs (AMD EPYC).", "r²SCAN+rVV10 single point in our DFT code, with a search for lower electronic states, 9 runs (96 to 101 atoms): 3,175 to 6,508 s each on 32 vCPUs (AMD EPYC, Intel Xeon, Intel Xeon 6975P-C).", "r²SCAN+rVV10 relaxation of a molecule in our DFT code, with the learned potential PET-MAD choosing the steps (5 atoms): 27 s on 8 vCPUs (AMD EPYC).", "r²SCAN+rVV10 single point of a molecule in our DFT code, with a search for lower electronic states (5 atoms): 46 s on 8 vCPUs (AMD EPYC).", "r²SCAN+rVV10 search for saddles and their ends in our DFT code, with the learned potential PET-MAD choosing the steps (101 atoms): 54,205 s on 32 vCPUs (Intel Xeon).", "r²SCAN+rVV10 relaxation in our DFT code, with the learned potential PET-MAD choosing the steps, 6 runs (101 atoms): 3,533 to 12,935 s each on 32 vCPUs (AMD EPYC, Intel Xeon).", "search for the lowest product with the learned potential PET-MAD and D3(BJ) (101 atoms): 443 s on 16 vCPUs (AMD EPYC).", "rev-vdW-DF2 single point of a molecule in our DFT code, with a search for lower electronic states (5 atoms): 16 s on 8 vCPUs (AMD EPYC).", "RPBE single point of a molecule in our DFT code, with a search for lower electronic states (5 atoms): 10 s on 8 vCPUs (AMD EPYC).", "rev-vdW-DF2 single point in our DFT code, with a search for lower electronic states, 2 runs (96 to 101 atoms): 329 to 867 s each on 32 vCPUs (AMD EPYC, Intel Xeon).", "RPBE single point in our DFT code, with a search for lower electronic states, 2 runs (96 to 101 atoms): 471 to 936 s each on 32 vCPUs (AMD EPYC).", "r²SCAN+rVV10 force constants by finite differences in our DFT code (101 atoms): 10,215 s on 32 vCPUs (AMD EPYC).", "r²SCAN+rVV10 force constants by finite differences in our DFT code (5 atoms): 113 s on 8 vCPUs (AMD EPYC).", "r²SCAN+rVV10 force constants by finite differences in our DFT code (96 atoms): 8,406 s on 16 vCPUs (Intel Xeon Platinum 8488C)."]}